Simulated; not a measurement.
{"formula": "MgZnTeSe", "space_group": "R3m", "property": "point defect", "of": {"defect": "Te on Se's site"}, "method": {"name": "HSE06 supercell at one k-point, with the atoms held where r²SCAN+rVV10 left them after a search in PBEsol, and corrected for its size", "program": "VASP 6.6.1, with our DFT code for the band gap and the permittivities, and pydefect 0.10.1 for the correction"}, "notes": ["Charges from +2 to −2 were calculated, in a supercell of 48 atoms whose images lie 11.3 Å apart. There, at one mean-value k-point, away from Γ, VASP relaxed 15 defect structures with PBEsol, and then, with r²SCAN+rVV10, the best at each charge that the defect held. A relaxation stops, often at its first step in the second functional, once it is predicted to gain under 4 meV more in the first or 8 meV in the second, and that gain is counted. One that runs out of steps may have up to 50 meV left. The size correction (after Kumagai and Oba) uses a static permittivity of 8.4.", "An electron that might trap itself beside it wasn't sought. Only the nearest neighbours are listed, so longer bonds may be left out.", "The remaining notes are on the crystal's structure and ground state.", "The gap in r²SCAN+rVV10 is typically 20 to 30% too narrow, by our tests.", "With spin–orbit coupling a gap in r²SCAN+rVV10 is usually too narrow, so it needn't be nearer the real one than the gap without."], "caution": "Some of these results are doubtful; see the notes after them.", "structure": {"cell": {"a": 4.263, "c": 20.817}, "sites": [["Mg", "3a", 0, 0, 0], ["Zn", "3a", 0, 0, 0.4881], ["Te", "3a", 0, 0, 0.8654], ["Se", "3a", 0, 0, 0.37]], "relaxed_in": "r²SCAN+rVV10", "starting_structure": "a calculated one, made by putting other elements into a structure from the Materials Project or the Crystallography Open Database and relaxing it with the learned potential PET-OMat"}, "values": {"host_band_gap_eV": 2.54, "stable_charges": [0], "transition_levels": []}, "ground_state": {"method": "r²SCAN+rVV10", "program": "our DFT code", "energy_above_hull_meV_per_atom": 38, "magnetic_order": "none"}, "notes_on_the_results": {"notes": ["VASP then ran HSE06 on one of the defect's structures and on the perfect cell, with the atoms held. Those are the states that were stable in r²SCAN or might become so, and the hybrid hasn't tested any other charge. The valence-band top is the perfect cell's highest level, moved by r²SCAN's step from its k-point to the true top, and the gap of 2.5 eV is HSE06's by our DFT code. These values leave out spin–orbit coupling, which narrows the ground state's gap by 0.25 eV.", "The defect is neutral at every Fermi level, with no level found in the gap. No positive state was found to be stable in the gap. No negative state was found to be stable in the gap.", "Counting from the valence-band top, the study from r²SCAN+rVV10's energies, in the same gap, has no level in the gap.", "At a charge of 0, it has 1 Zn at 2.60 Å and 3 Mg at 2.74 Å, where Se had 1 Zn at 2.46 Å and 3 Mg at 2.58 Å.", "HSE06 often makes so wide a gap too narrow, by a few tenths of an eV or, in the widest, by over 2 eV, so levels may lie further from one edge or both than is given, and one just inside the true gap may be missed."], "on_the_method": {"known_error": "This sort of defect wasn't checked systematically, but donors' levels deeper than 0.1 eV were 0.3 eV from measured ones on average, and anion vacancies' 0.5 eV."}}, "run_times": {"this_property": ["Our DFT code, r²SCAN single point, 2 runs (4 atoms): 8 s (108 k-points) and 24 s (392 k-points) on 4 vCPUs.", "Our DFT code, r²SCAN single point with band energies, 2 runs (4 atoms, 108 k-points): 4 s (bands at 3 k-points) and 12 s (bands at 68 k-points) on 4 vCPUs (Intel Xeon).", "Our DFT code, HSE06 single point (4 atoms, 108 k-points): 14 s on 16 vCPUs (AMD EPYC).", "Our DFT code, r²SCAN single point with band energies (4 atoms, 196 k-points, bands at 4 k-points): 7 s on 4 vCPUs (AMD EPYC).", "Our DFT code, r²SCAN DFPT Γ-point phonons, permittivity and Born charges with their ground state (4 atoms, 196 k-points, further k-points of its own for the field's response): 57 s on 4 vCPUs (AMD EPYC).", "pydefect, finite-size charge corrections, 13 runs: 2 to 3 s each on 4 vCPUs (AMD EPYC), summing to 34 s.", "Its runs, timed or not, include those on the perfect crystal, and the semilocal search for the defect's structures."]}}